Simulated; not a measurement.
{"formula": "CaVSb2O8", "space_group": "Cmmm", "property": "relaxed structure and formation energy", "method": {"name": "r²SCAN+U (U = 1 eV on V)", "program": "dft", "known_error": "On oxides and halides with a U in our tests, it missed measured formation enthalpies by 0.03 eV per atom and volumes by 1% on average. Its competing phases and elements may have used any of our builds. Put on one zero, their energies agreed within 0.13 meV per atom in nine of ten, but about one magnetic run in fifty ended in another state."}, "notes": ["A learned potential took the relaxation's first steps, and DFT finished it. No distortion of lower symmetry was looked for, except any that an order of spins or orbitals brings, so the crystal may be unstable against one.", "The values with spin–orbit coupling rest on a further run, with no atom moved and the spins started along c. All the others leave it out.", "The hull is built from a list of measured and predicted phases of these elements, in the same method. Most of those were relaxed by a learned potential and then loosely by DFT, which in a few left the potential's cell as it was.", "The energies of the metals with a U, and of O₂, F₂ and Cl₂, each have a shift that is fitted to measured formation enthalpies.", "A label such as O1 counts that element's sites, in the structure's order.", "The formation energy is relative to fcc Ca, V's fitted energy, rhombohedral Sb and O₂'s fitted energy.", "Our list of phases has no other structure of this formula, so none was compared.", "Its gap is called direct or indirect in the zone of the magnetic cell, which is twice as large as the crystal's primitive cell and folds its bands.", "In our tests on six oxides and oxyhalides of Ti or V with one d electron, the gap in r²SCAN with a U was 0.1 to 0.7 eV too narrow in three, but about 0.8 too wide in the three whose measured gaps are only 0.1 to 0.2 eV.", "r²SCAN+U can choose the wrong magnetic order, or give one to a crystal that really has none.", "A U can give moments to a compound with one d electron that really has none, as it does the metal SrVO₃, and VO₂, whose ions really pair."], "caution": "Some of these results are doubtful; see the notes after them.", "structure": {"cell": {"a": 6.561, "b": 6.913, "c": 6.27}, "sites": [["Ca", "2a", 0, 0, 0], ["V", "2d", 0, 0, 0.5], ["Sb", "4l", 0, 0.5, 0.2551], ["O", "4i", 0, 0.3234, 0], ["O", "4j", 0, 0.3031, 0.5], ["O", "8o", 0.2036, 0, 0.2857]], "relaxed_in": "r²SCAN+U (U = 1 eV on V)", "before_relaxation": {"source": "a calculated one from the Alexandria database", "space_group": "Cmmm", "cell": {"a": 6.653, "b": 7.02, "c": 6.343}, "sites": [["Ca", "2a", 0, 0, 0], ["V", "2d", 0, 0, 0.5], ["Sb", "4l", 0, 0.5, 0.2548], ["O", "4i", 0, 0.3231, 0], ["O", "4j", 0, 0.3037, 0.5], ["O", "8o", 0.2034, 0, 0.2841]]}}, "values": {"formation_energy_eV_per_atom": -2.126, "energy_above_hull_meV_per_atom": 122, "band_gap_eV": 0.81, "gap_is_direct": false, "least_direct_gap_eV": 0.95, "density_g_per_cm3": 5.4, "volume_Å3_per_atom": 11.85, "magnetic_order": "antiferromagnetic", "kind_of_order_is_decided_in_this_method": true, "net_moment_μB_per_formula_unit": 0.0, "formation_energy_with_spin_orbit_eV_per_atom": -2.119, "band_gap_with_spin_orbit_eV": 0.81, "dimensions_of_bonding": 3, "is_polar": false, "nearest_neighbours_Å": {"V–O": 1.89, "Sb–O": 1.95, "Ca–O": 2.23}, "neighbours": {"Ca": "6 O (4 at 2.23 and 2 at 2.24 Å) [CaO₆ octahedron, angles 73 to 107°]", "V": "6 O (4 at 1.89 and 2 at 2.09 Å) [VO₆ octahedron, uneven bonds]", "Sb": "6 O (2 at 1.95, 2 at 2.01 and 2 at 2.05 Å) [SbO₆ octahedron, angles 75 to 101°]", "O1": "2 Sb at 2.01 Å (105° apart) and 1 Ca at 2.24 Å", "O2": "2 Sb at 2.05 Å and 1 V at 2.09 Å", "O3": "1 V at 1.89 Å, 1 Sb at 1.95 Å (V–O–Sb 140°) and 1 Ca at 2.23 Å"}, "shortest_distances_of_other_pairs_Å": {"Sb–Sb": 3.07, "Ca–V": 3.14, "V–Sb": 3.62, "Ca–Sb": 3.65}, "lowest_mixture_of_other_formulas": [{"formula": "CaSb2O6", "space_group": "P-31m", "share_of_atoms": 0.562, "formation_energy_eV_per_atom": -2.169, "structure_is_from": "the Materials Project"}, {"formula": "VSbO4", "space_group": "I4_1md", "share_of_atoms": 0.25, "formation_energy_eV_per_atom": -2.094, "structure_is_from": "the Materials Project"}, {"formula": "CaV2O6", "space_group": "C2/m", "share_of_atoms": 0.188, "formation_energy_eV_per_atom": -2.692, "structure_is_from": "the Materials Project"}], "energy_above_that_mixture_meV_per_atom": 122}, "notes_on_the_results": {"notes": ["Through its 6 O, Ca shares edges with 2 V, and corners with 8 Sb. Through its 6 O, V shares edges with 2 Ca, and corners with 8 Sb. Through its 6 O, Sb shares edges with 2 Sb, and corners with 4 Ca and 4 V.", "Occupations of the d shells' natural orbitals, out of 1 for each spin, with U = 1 eV on V: V, majority 0.98, 0.35, 0.29, 0.22, 0.20 and minority 0.31, 0.25, 0.18, 0.17, 0.13.", "The electrons with a U may settle in several states, and this is the lowest that a search found in this cell."]}, "run_times": {"relaxation_and_ground_state": ["The learned potential PET-OMat, first guess at the structure, which DFT may not use (12 atoms): 9 s on 4 vCPUs (Intel Xeon).", "r²SCAN+U single point, 12 runs: from 6 s (12 atoms, 96 k-points, spin-polarised, light settings) to 26 s (24 atoms, 48 k-points, spin-polarised, light settings) on 4 vCPUs (AMD EPYC), summing to 2.6 min.", "r²SCAN+U single point, 3 runs (24 atoms, spin-polarised): from 10 s (54 k-points, light settings) to 15 s (128 k-points) on 16 vCPUs (AMD EPYC), summing to 36 s.", "r²SCAN+U search for the lowest filling of the orbitals, 2 runs (spin-polarised, light settings): 18 s (24 atoms, 16 k-points) and 86 s (12 atoms, 3×3×3 k-mesh) on 4 vCPUs (AMD EPYC).", "r²SCAN+U relaxation (12 atoms, 144 k-points, spin-polarised, 6 steps): 13 s on 16 vCPUs (AMD EPYC).", "r²SCAN+U single point with band energies, 3 runs (24 atoms, spin-polarised): from 12 s (48 k-points, bands at 10 k-points) to 34 s (128 k-points, bands at 96 k-points) on 16 vCPUs (AMD EPYC), summing to 62 s.", "r²SCAN+U+SOC single point with band energies (24 atoms, 48 k-points, bands at 10 k-points): 25 s on 16 vCPUs (AMD EPYC).", "Together these used 54 vCPU-minutes."]}}